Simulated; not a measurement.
{"formula": "Ba2Au2Zn15", "space_group": "R-3m", "property": "optical response and colour of a metal", "method": {"name": "r²SCAN", "program": "dft", "known_error": "In our tests on 21 metals, its reflectance near 633 nm missed the measured one by 4 percentage points in the median, but by 19 to 28 in copper, TiN and AuAl₂, and in an earlier test by 38 in VN."}, "notes": ["The spectrum is that of independent particles, without local fields or spin–orbit coupling. The free electrons' damping isn't calculated, but taken as 0.1 eV. The transitions between bands are smeared by 0.1 eV, and their lifetimes, which would smooth peaks and dips, are left out.", "A reflectance is a flat surface's at normal incidence, and the colour is that of its mirror reflection in daylight. They and ε are means over polarisations. The film is free-standing and has that mean ε, and the sunlight is AM1.5G. The sphere is far smaller than the wavelength, and a value for a range is a mean over photon energy.", "The lowest plasmon is taken as the first energy at which ε₁ rises through zero with an ε₂ under 2, or under 5 if that zero is sharp. The strongest peak of energy loss can lie far higher. Over 8 eV ε₁ often grazes zero, so the plasmon can be many eV wide, and another zero could have counted. Its energy hasn't been tested against measurement."], "structure": {"cell": {"a": 9.297, "c": 13.538}, "sites": [["Ba", "6c", 0, 0, 0.3446], ["Au", "6c", 0, 0, 0.1089], ["Zn", "9d", 0.5, 0, 0.5], ["Zn", "18f", 0.2814, 0, 0], ["Zn", "18h", 0.1651, 0.8349, 0.1742]], "relaxed_in": "r²SCAN", "starting_structure": "a calculated one from the Alexandria database"}, "values": {"unscreened_plasma_energy_of_free_electrons_eV": 4.19, "least_unscreened_plasma_energy_over_polarisations_eV": 3.82, "polarisation_of_plasmon_and_onset": "along c", "lowest_plasmon_eV": 11.18, "interband_onset_eV": null, "reflectance_percent": {"450 nm": 70, "550 nm": 71, "633 nm": 68, "650 nm": 68}, "permittivity_at_633_nm": {"ε1": -13, "ε2": 26}, "interband_ε2": {"0.5 eV": 116, "0.75 eV": 73, "1 eV": 56, "1.25 eV": 45, "1.5 eV": 36, "2 eV": 26, "3 eV": 11, "5 eV": 4.2}, "plasmonic_quality_−ε1/ε2_at_633_nm": 0.51, "colour_CIELAB": {"L*": 87, "a*": -1, "b*": 0, "C*": 1}, "sunlight_absorbed_by_an_opaque_piece_percent": 27, "daylight_through_a_10_nm_film_percent": 17, "width_of_hyperbolic_range_eV": 0.0, "absorption_of_a_small_sphere_in_water_um2_per_um3": {"400 to 700 nm": 12, "700 to 1350 nm": 3.1}, "mean_interband_ε2_from_800_to_2500_nm": 60}, "ground_state": {"method": "r²SCAN", "program": "dft", "energy_above_hull_meV_per_atom": 101, "magnetic_order": "none"}, "notes_on_the_results": {"notes": ["The free electrons' plasma energy is 4.19 eV (3.8 across c and 4.8 along c). The plasmon is given for light polarised along c, where the crystal conducts best. With the transitions between bands, the lowest plasmon lies at 11.18 eV, where that polarisation's ε₁ rises through zero and ε₂, with the free electrons' part, is 1.2.", "For light polarised along c, the ε₂ of the transitions between bands is already over 1 at 0.3 eV, the lowest energy that is looked at, so no onset is given. A clear window, in which it stays under 1 just above the plasmon, is looked for only where the plasmon lies under 5 eV.", "At 633 nm, depending on the polarisation, it reflects 67% across c and 71% along c, a contrast of 4 points.", "The absorption of a small sphere of it in water has no strong, clear peak between 0.5 and 5 eV, but rises to 127 μm² per μm³ by 5 eV. The sphere's plasmon needs ε₁ near −3.5 and a small ε₂."]}, "run_times": {"this_property": ["r²SCAN single point with independent-particle optics (19 atoms, 6×6×6 k-mesh, 230 bands, k·p interpolation between the k-points): 1.8 min on 16 vCPUs (Intel Xeon)."]}}